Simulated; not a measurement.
{"formula": "LaScAgIn", "space_group": "F-43m", "property": "optical response and colour of a metal", "method": {"name": "r²SCAN", "program": "dft", "known_error": "In our tests on 21 metals, its reflectance near 633 nm missed the measured one by 4 percentage points in the median, but by 19 to 28 in copper, TiN and AuAl₂, and in an earlier test by 38 in VN."}, "notes": ["The spectrum is that of independent particles, without local fields or spin–orbit coupling. The free electrons' damping isn't calculated, but taken as 0.1 eV. The transitions between bands are smeared by 0.1 eV, and their lifetimes, which would smooth peaks and dips, are left out.", "A reflectance is a flat surface's at normal incidence, and the colour is that of its mirror reflection in daylight. They and ε are means over polarisations. The film is free-standing and has that mean ε, and the sunlight is AM1.5G. The sphere is far smaller than the wavelength, and a value for a range is a mean over photon energy. The dip is the lowest clear local minimum from 390 to 750 nm, and its place is only rough.", "r²SCAN puts the filled d bands of Ag too high, so any transitions from them begin too low, in a true metal by some tenths of an eV. r²SCAN misplaces the f levels of La, so the transitions from or to them are unreliable.", "The lowest plasmon is taken as the first energy at which ε₁ rises through zero with an ε₂ under 2, or under 5 if that zero is sharp. The strongest peak of energy loss can lie far higher. Over 8 eV ε₁ often grazes zero, so the plasmon can be many eV wide, and another zero could have counted. Its energy hasn't been tested against measurement."], "structure": {"cell": {"a": 7.443}, "sites": [["La", "4a", 0, 0, 0], ["Sc", "4b", 0.5, 0.5, 0.5], ["Ag", "4c", 0.25, 0.25, 0.25], ["In", "4d", 0.75, 0.75, 0.75]], "relaxed_in": "r²SCAN", "starting_structure": "a calculated one from the Alexandria database"}, "values": {"unscreened_plasma_energy_of_free_electrons_eV": 2.43, "lowest_plasmon_eV": 11.62, "interband_onset_eV": null, "reflectance_percent": {"450 nm": 50, "550 nm": 41, "633 nm": 43, "650 nm": 46}, "permittivity_at_633_nm": {"ε1": 0.73, "ε2": 11}, "dip_in_reflectance": {"wavelength_nm": 600, "reflectance_percent": 40}, "interband_ε2": {"0.5 eV": 34, "0.75 eV": 55, "1 eV": 29, "1.25 eV": 26, "1.5 eV": 20, "2 eV": 11, "3 eV": 15, "5 eV": 9.2}, "colour_CIELAB": {"L*": 71, "a*": 3, "b*": -9, "C*": 10}, "sunlight_absorbed_by_an_opaque_piece_percent": 47, "daylight_through_a_10_nm_film_percent": 34, "absorption_of_a_small_sphere_in_water_um2_per_um3": {"400 to 700 nm": 16, "700 to 1350 nm": 6.6}, "mean_interband_ε2_from_800_to_2500_nm": 36}, "ground_state": {"method": "r²SCAN", "program": "dft", "energy_above_hull_meV_per_atom": 81, "magnetic_order": "none"}, "notes_on_the_results": {"notes": ["The mean ε₁ first rises through zero at 0.37 eV, but with an ε₂ of 39 that is too damped to count as a plasmon. The lowest zero that is sharp, or has little loss, is the plasmon at 11.62 eV.", "Up to 8 eV, the mean ε₂ of the transitions between bands has local peaks of 69 at 0.7 eV, 17 at 2.8 eV, 9.3 at 5.1 eV and 4.1 at 7.3 eV. It is already over 1 at 0.3 eV, the lowest energy that is looked at, so no onset is given. A clear window, in which it stays under 1 just above the plasmon, is looked for only where the plasmon lies under 5 eV.", "Between 0.5 and 5 eV, a small sphere of it in water absorbs with its most prominent peak at 4.48 eV, where its cross-section for each volume is 68 μm² per μm³ and ε is −0.61 + 5.5i. The sphere's plasmon needs ε₁ near −3.5 and a small ε₂."]}, "run_times": {"this_property": ["r²SCAN single point with independent-particle optics (4 atoms, 8×8×8 k-mesh, 75 bands, k·p interpolation between the k-points): 25 s on 4 vCPUs (AMD EPYC)."]}}